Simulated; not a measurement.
{"step": "CH3OH* → CH2OH* + H*", "face": "W(110)", "about": "Part of a network of reactions for the thermal atomic layer deposition of W on itself. The slab was cut from the crystal at rev-vdW-DF2's lattice (a = 3.172 Å), and is 6.7 Å thick, with its lowest 50% of atoms held. In rev-vdW-DF2's tests of this slab with Cl, CO and an adatom, a finer k-mesh than the energies' moved an energy of adsorption by up to 0.04 eV (2.1%), a wider cell (where the site was the same) by 0.010 eV (0.5%), and more held layers by 0.02 eV (0.8%), where the percentages are of those energies' mean size.", "method": "Plane-wave PAW DFT in our DFT code. rev-vdW-DF2 made the structures and vibrations, from starts that learned potentials proposed, and r²SCAN+rVV10, optB88-vdW and RPBE are single points on those structures. optB88-vdW is close kin to rev-vdW-DF2, so their agreement shows little, and RPBE has no dispersion, so it binds large fragments too weakly. A star marks what is adsorbed. Each fragment is alone in its cell on a clean face, where a film that grows is crowded and rough. Energies are electronic, with no zero-point energy unless they say so. The slab is W64, with its lowest 32 atoms held, in a cell of 1.14 nm² by 25 Å, with a dipole correction. Its k-mesh is 3×3 for structures and 3×3 for energies, which are extrapolated from a Gaussian smearing of 0.2 eV. Each energy had a search for lower electronic states. rev-vdW-DF2's also tested for a magnet, and the other methods have spin only where it found one. Wavenumbers are with the slab held still, so by the reduced mass the stretch of a bond to one of its atoms is too low, by up to about half where that atom is much the lighter. Reactants and products are each at their lowest found, and apart, from runs that aren't among those timed here. Free molecules and solids were relaxed in rev-vdW-DF2 too, in cells and meshes of their own, and each method has one cutoff for them and the slab. Atoms count as bonded within 1.22 times the sum of their covalent radii plus 0.1 Å, and hollows of different stacking aren't told apart.", "search": "The learned potential PET-MAD began 18 scans and 40 guesses with the bonds half made, and refined the lowest, which it also tried at 24 other places. Another learned potential climbed from 32 copies of the lowest tops. DFT tried 3 of the lowest paths, and a lower one may exist. Moves between sites and conformers are taken to be faster than the step. One calculator jumped between all these structures, which is the likely cause of any warning on its trajectory's energy.", "known_errors": ["Against 15 barriers of small molecules on Ru, Rh, Ir and NiAl, derived from measurements (three are those of functionals that match molecular beams, one of them RPBE), the mean absolute error was 0.41 eV (46% of the mean size) in rev-vdW-DF2, 0.50 (55%) in r²SCAN+rVV10, 0.35 (39%) in optB88-vdW and 0.16 (18%) in RPBE. On average rev-vdW-DF2 put the 7 from the gas 0.56 eV (77%) too low, the 5 splittings on the surface 0.29 eV (31%) too low and the 3 recombinations 0.28 eV (22%) too high. In rev-vdW-DF2, 29 differences between them of over 0.2 eV (0.87 on average) were 58% off, and 86% had the right sign. So rev-vdW-DF2 missed our pass mark (0.2 eV and 25%, with differences under 50% off and 85% right in sign). RPBE met it. Trends between faces are barely tested. No measured case had a halogen, a precursor or a large ligand, or was on Mo or a silicide.", "A random 162 steps were searched again on PET-MAD alone, about three times as hard and from another seed. In rev-vdW-DF2 its top was over 0.1 eV lower (about 14% of a typical barrier) in 24, and that much higher in 11. Only 10 of the lower ones were converged saddles that lead to the products, and those were at most 0.5 eV lower.", "As a test of the program alone, VASP made r²SCAN+rVV10 single points on the same structures for 1099 steps of smaller fragments without spin. Its barriers differed from our DFT code's by a mean 0.004 eV (0.6% of their mean size), and by at most 0.03."], "outcome": "The top is a saddle that was converged on DFT's forces, with a negative curvature along its mode. DFT relaxations from its two sides gave the structures before and after it. Those could stop at 0.05 eV/Å, so either may be a shelf and no true minimum.", "top_above_the_reactants_eV": {"rev-vdW-DF2": 0.72, "r²SCAN+rVV10": 0.72, "optB88-vdW": 0.82, "RPBE": 0.91, "range": "0.19 eV, 24% of their mean size (0.10 eV without RPBE)"}, "top_above_the_free_molecule_eV": {"rev-vdW-DF2": -0.18, "r²SCAN+rVV10": -0.33, "optB88-vdW": -0.11, "RPBE": 0.58, "range": "0.91 eV, 303% of their mean size (0.22 eV without RPBE)", "signs": "differ, but only by RPBE's"}, "reaction_energy_eV": {"rev-vdW-DF2": -0.6, "r²SCAN+rVV10": -0.8, "optB88-vdW": -0.48, "RPBE": -0.35, "range": "0.45 eV, 81% of their mean size (0.32 eV without RPBE)", "signs": "agree"}, "rates": {"about": "By transition-state theory, at kT/h over the highest in free energy of the top and the two sides, with no tunnelling, diffusion or count of equivalent paths. Where two fragments meet, a constant is per site, and is to be multiplied by both coverages. The adsorbate's atoms vibrate harmonically on a rigid slab, with imaginary modes and those under 50 cm⁻¹ raised to that, which understates the entropy of what is loosely bound.", "°C": [200, 300, 400], "forward": {"rev-vdW-DF2_zero_point_change_to_the_top_eV": -0.16, "rev-vdW-DF2_prefactor_over_the_top_at_300_°C_per_s": "5.6e+11", "log10_rate_constant_per_s": {"rev-vdW-DF2": [5.8, 6.8, 7.6], "r²SCAN+rVV10": [5.8, 6.9, 7.6], "optB88-vdW": [4.7, 6.0, 6.9], "RPBE": [3.8, 5.2, 6.2], "range": [2.0, 1.7, 1.4], "range_without_RPBE": [1.1, 0.9, 0.7]}}, "backward": {"rev-vdW-DF2_zero_point_change_to_the_top_eV": 0.02, "rev-vdW-DF2_prefactor_over_the_top_at_300_°C_per_s": "1.4e+13", "log10_rate_constant_per_s": {"rev-vdW-DF2": [-1.2, 1.3, 3.1], "r²SCAN+rVV10": [-3.3, -0.4, 1.6], "optB88-vdW": [-1.0, 1.5, 3.3], "RPBE": [-0.6, 1.9, 3.6], "range": [2.7, 2.3, 2.0], "range_without_RPBE": [2.3, 1.9, 1.7]}}, "from_the_gas": {"about": "Of an ideal gas that is trapped at every collision, and then either leaves or takes this step, on 15 sites a nm².", "collisions_per_site_and_s_at_10_Pa": [14000.0, 13000.0, 12000.0], "log10_chance_per_collision": {"rev-vdW-DF2": [-1.5, -1.9, -2.1], "r²SCAN+rVV10": [-0.2, -0.6, -1.0], "optB88-vdW": [-2.3, -2.5, -2.7], "RPBE": [-9.6, -8.6, -7.8], "range": [9.4, 8.0, 6.8], "range_without_RPBE": [2.1, 1.9, 1.7]}}}, "in_rev-vdW-DF2": {"apart": {"CH3OH*": "O to 1 W", "CH2OH*": "C to 2 W; O to 1 W", "H*": "H to 3 W"}, "along_the_path": {"before": {"eV_against_the_top_on_the_structures_mesh": -0.72, "parting_C1–H3_Å": 1.1, "bonded": "O to 1 W"}, "top": {"eV_against_the_top_on_the_structures_mesh": 0.0, "parting_C1–H3_Å": 1.46, "bonded": "C to 1 W; H to 1 W; O to 1 W"}, "after": {"eV_against_the_top_on_the_structures_mesh": -0.93, "parting_C1–H3_Å": 2.52, "bonded": "C to 1 W; H to 3 W; O to 1 W"}}, "at_the_top": {"bonds_to_the_slab_Å": {"C1–W(s)": [2.44], "H3–W(s)": [1.84], "O5–W(s)": [2.29]}, "own_bonds_Å": {"C1–H2": 1.1, "C1–H4": 1.1, "C1–O5": 1.45, "O5–H6": 0.98}, "bader_charge_e": -0.34, "bader_charges_e": {"C1": 0.2, "H2": 0.07, "H3": -0.15, "H4": 0.05, "O5": -1.09, "H6": 0.56}, "work_function_eV": {"clean": 5.02, "with_it": 4.46}, "d_band_centre_of_the_bonded_atoms_when_clean_eV": 0.0, "largest_move_of_a_slab_atom_Å": 0.1, "wavenumbers_cm-1": "1010i 112 156 197 285 396 447 660 721 889 1045 1143 1279 1378 1683 2960 3025 3475", "structure_Å": "C1 0.00 0.00 2.38; H2 -1.08 -0.03 2.55; H3 0.86 0.75 1.47; H4 0.49 0.50 3.23; O5 0.45 -1.37 2.29; H6 1.41 -1.42 2.52; W(s) -0.35 0.74 0.09; W(s) 0.56 -1.91 0.06"}}, "notes": ["No barrier was sought between the gas and its adsorbed state."], "run_times": ["a search for a fragment's poses with the learned potential PET-MAD (70 atoms): 102 s on 16 vCPUs (Intel Xeon).", "a search for a step's saddles with the learned potential PET-MAD (70 atoms): 707 s on 16 vCPUs (AMD EPYC).", "rev-vdW-DF2 search for a saddle and its ends in our DFT code, with the learned potential PET-MAD choosing the steps (70 atoms): 2,064 s on 16 vCPUs (Intel Xeon).", "rev-vdW-DF2 relaxation of a slab in our DFT code (64 atoms): 78 s on 16 vCPUs (Intel Xeon).", "rev-vdW-DF2 single point on a slab in our DFT code, with a search for lower electronic states, 3 runs (64 to 70 atoms): 122 to 322 s each on 16 vCPUs (AMD EPYC, Intel Xeon).", "r²SCAN+rVV10 single point on a slab in our DFT code, with a search for lower electronic states, 2 runs (64 to 70 atoms): 151 to 159 s each on 16 vCPUs (AMD EPYC).", "optB88-vdW single point on a slab in our DFT code, with a search for lower electronic states, 2 runs (64 to 70 atoms): 45 to 55 s each on 16 vCPUs (AMD EPYC).", "RPBE single point on a slab in our DFT code, with a search for lower electronic states, 2 runs (64 to 70 atoms): 29 to 158 s each on 16 vCPUs (AMD EPYC, Intel Xeon).", "searches for saddles and their ends with a learned potential, and not DFT (70 atoms): 15 s on one shared H100.", "rev-vdW-DF2 force constants of an adsorbate by finite differences in our DFT code (70 atoms): 3,508 s on 16 vCPUs (Intel Xeon)."]}